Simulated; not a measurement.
{"formula": "Ag3MoI2Cl6", "space_group": "C2/m", "property": "relaxed structure and formation energy", "method": {"name": "r²SCAN+U+rVV10 (U = 2.7 eV on Mo)", "program": "dft", "known_error": "On oxides and halides with a U in our tests, it missed measured formation enthalpies by 0.03 eV per atom and volumes by 2% on average. Its competing phases and elements may have used any of our builds. Put on one zero, their energies agreed within 0.13 meV per atom in nine of ten, but about one magnetic run in fifty ended in another state."}, "notes": ["A learned potential took the relaxation's first steps, and DFT finished it. No distortion of lower symmetry was looked for, except any that an order of spins or orbitals brings, so the crystal may be unstable against one.", "The hull is built from a list of measured and predicted phases of these elements, in the same method. Most of those were relaxed by a learned potential and then loosely by DFT, which in a few left the potential's cell as it was.", "The energies of the metals with a U, and of O₂, F₂ and Cl₂, each have a shift that is fitted to measured formation enthalpies.", "The states at the Fermi level are averaged over about 0.1 eV.", "A label such as Ag1 counts that element's sites, in the structure's order.", "The formation energy is relative to fcc Ag, Mo's fitted energy, solid I₂ and Cl₂'s fitted energy.", "Our list of phases has no other structure of this formula, so none was compared.", "r²SCAN+U+rVV10 can choose the wrong magnetic order, or give one to a crystal that really has none."], "caution": "Some of these results are doubtful; see the notes after them.", "values": {"formation_energy_eV_per_atom": -0.673, "energy_above_hull_meV_per_atom": 72, "band_gap_eV": 0.0, "states_at_fermi_level_per_eV_per_atom": 0.36, "unenhanced_sommerfeld_coefficient_mJ_per_K2_per_mol_of_atoms": 0.85, "density_g_per_cm3": 4.7, "volume_Å3_per_atom": 26.11, "magnetic_order": "ferromagnetic", "kind_of_order_is_decided_in_this_method": true, "net_moment_μB_per_formula_unit": 1.0, "dimensions_of_bonding": 3, "is_polar": false, "nearest_neighbours_Å": {"Mo–Cl": 2.38, "Ag–I": 2.76}, "neighbours": {"Ag1": "2 I at 2.79 Å and 4 Cl at 2.83 Å [AgI₂Cl₄ octahedron, angles 83 to 97°]", "Ag2": "2 I at 2.76 Å and 4 Cl (2 at 2.78 and 2 at 2.88 Å) [AgI₂Cl₄ octahedron, uneven bonds, angles 73 to 107°]", "Mo": "6 Cl (4 at 2.38 and 2 at 2.43 Å) [MoCl₆ octahedron]", "I": "3 Ag (2 at 2.76 and 1 at 2.79 Å)", "Cl1": "1 Mo at 2.43 Å and 2 Ag at 2.78 Å", "Cl2": "1 Mo at 2.38 Å and 2 Ag at 2.83 and 2.88 Å"}, "shortest_distances_of_other_pairs_Å": {"Ag–Ag": 3.76, "Ag–Mo": 4.0}, "lowest_mixture_of_other_formulas": [{"formula": "AgCl", "space_group": "Fm-3m", "share_of_atoms": 0.5, "formation_energy_eV_per_atom": -0.617, "structure_is_from": "the Materials Project"}, {"formula": "MoCl3", "space_group": "C2/m", "share_of_atoms": 0.333, "formation_energy_eV_per_atom": -1.308, "structure_is_from": "the Materials Project"}, {"formula": "I2", "share_of_atoms": 0.167}], "energy_above_that_mixture_meV_per_atom": 72}, "structure": {"cell": {"a": 14.115, "b": 7.526, "c": 5.902, "beta": 91.71}, "sites": [["Ag", "2a", 0, 0, 0], ["Ag", "4f", 0.25, 0.25, 0.5], ["Mo", "2d", 0, 0.5, 0.5], ["I", "4i", 0.1826, 0, 0.1944], ["Cl", "4i", 0.361, 0, 0.7323], ["Cl", "8j", 0.0729, 0.2753, 0.7298]], "relaxed_in": "r²SCAN+U+rVV10 (U = 2.7 eV on Mo)", "before_relaxation": {"source": "a calculated one from the Alexandria database", "space_group": "C2/m", "cell": {"a": 14.693, "b": 7.827, "c": 6.049, "beta": 96.48}, "sites": [["Ag", "2a", 0, 0, 0], ["Ag", "4f", 0.25, 0.25, 0.5], ["Mo", "2d", 0, 0.5, 0.5], ["I", "4i", 0.1804, 0, 0.206], ["Cl", "4i", 0.3755, 0, 0.7171], ["Cl", "8j", 0.0747, 0.2853, 0.7278]]}}, "notes_on_the_results": {"notes": ["Through its 2 I and 4 Cl, Ag1 shares corners with 8 Ag (Ag–I/Cl–Ag 123 to 124°) and 4 Mo. Through its 2 I and 4 Cl, Ag2 shares edges with 2 Ag and 2 Mo, and corners with 4 Ag (Ag–I/Cl–Ag 123 to 124°). Through its 6 Cl, Mo shares edges with 4 Ag, and corners with 4 Ag.", "Occupations of the d shells' natural orbitals, out of 1 for each spin, with U = 2.7 eV on Mo: Mo, majority 0.96 × 2, 0.45, 0.43, 0.41 and minority 0.38, 0.36, 0.19, 0.15 × 2.", "The electrons with a U may settle in several states, and this is the lowest that a search found in this cell.", "Its bands and formation energy have no values with spin–orbit coupling, since the further runs for that didn't find the crystal's magnetic state again. Those runs have no gap, with the coupling or without it.", "The crystal comes out as a metal with its U, which suits insulators: a U favours moments, and an order of charges or orbitals that would open a gap can be missed."]}, "run_times": {"relaxation_and_ground_state": ["The learned potential PET-MAD, first guess at the structure, which DFT may not use (12 atoms): 14 s on 4 vCPUs (Intel Xeon).", "r²SCAN+U+rVV10 single point, 9 runs (12 atoms): from 16 s to 84 s (both of those: 16 k-points, spin-polarised, light settings) on 4 vCPUs (Intel Xeon), summing to 5.4 min.", "r²SCAN+U+rVV10 single point, 27 runs (spin-polarised): from 6 s (12 atoms, 90 k-points, light settings) to 2.7 min (48 atoms, 120 k-points) on 16 vCPUs, summing to 21 min.", "r²SCAN+U+rVV10 search for the lowest filling of the orbitals, 2 runs (12 atoms, 9 k-points, spin-polarised, light settings): 2.3 to 6.1 min each on 4 vCPUs (Intel Xeon).", "r²SCAN+U+rVV10 relaxation (12 atoms, 120 k-points, spin-polarised, 6 steps): 40 s on 16 vCPUs (Intel Xeon).", "r²SCAN+U+rVV10 single point with band energies, 2 runs (12 atoms, 480 k-points, spin-polarised): 62 s (bands at 23 k-points) and 63 s (bands at 229 k-points) on 16 vCPUs (Intel Xeon).", "r²SCAN+U+rVV10 single point with density of states (12 atoms, 64 k-points, 512-point k-mesh for the density of states, spin-polarised): 73 s on 16 vCPUs (Intel Xeon).", "r²SCAN+U+rVV10+SOC single point with density of states (12 atoms, 64 k-points, 512-point k-mesh for the density of states): 3.4 min on 16 vCPUs (Intel Xeon).", "Together these used 8.4 vCPU-hours."]}}